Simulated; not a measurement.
{"formula": "CsAt", "space_group": "Pm-3m", "property": "band gap", "method": {"name": "HSE06, without phonons or spin–orbit coupling, but for the values that name the coupling", "program": "dft", "known_error": "We have no test against measurement on compounds of At, and in our tests on ten ionic halides to which it gave 4 to 6 eV, HSE06 was 1.1 to 2.6 eV narrower than the measured band gap."}, "notes": ["The change that spin–orbit coupling makes to the gap is from HSE06 made self-consistent with it.", "The remaining notes are on the crystal's structure and ground state.", "Nearly all the compounds of At from which the hull is built are copies of like elements' compounds, so a missing competing phase is likelier than usual.", "Spin–orbit coupling, left out unless a result names it, is strong in At. In our r²SCAN tests it raised four astatides' formation energies by 0.2 eV per At atom, lowered KAtF₄'s by as much, and narrowed the astatides' gaps by up to 0.9 eV."], "values": {"band_gap_eV": 3.86, "gap_type": "indirect", "valence_top_at": "M", "conduction_bottom_at": "Γ", "least_direct_gap_eV": 3.99, "least_direct_gap_at": "Γ", "band_gap_with_spin_orbit_eV": 3.07, "gap_type_with_spin_orbit": "direct, or nearly so", "least_direct_gap_with_spin_orbit_eV": 3.07}, "structure": {"cell": {"a": 4.64}, "sites": [["Cs", "1a", 0, 0, 0], ["At", "1b", 0.5, 0.5, 0.5]], "relaxed_in": "r²SCAN+rVV10", "starting_structure": "a guess, made by putting other elements into another crystal's structure, with its cell estimated from like compounds, by learned potentials and a fit to DFT's volumes"}, "ground_state": {"method": "r²SCAN+rVV10", "program": "dft", "energy_above_hull_meV_per_atom": 0, "band_gap_eV": 3.57, "band_gap_with_spin_orbit_eV": 2.86, "magnetic_order": "none"}, "run_times": {"this_property": ["HSE06 single point with band energies (2 atoms, 54 k-points, bands at 2 k-points): 7 s on 16 vCPUs (Intel Xeon).", "HSE06 single point (2 atoms, 32 k-points): 5 s on 16 vCPUs (Intel Xeon).", "HSE06+SOC single point (2 atoms, 32 k-points): 14 s on 16 vCPUs (Intel Xeon).", "Together these used 6.9 vCPU-minutes."]}}